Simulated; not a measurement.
{"formula": "SrSiO3", "space_group": "C2/c", "property": "dielectric response", "method": {"name": "r²SCAN perturbation theory, at 0 K", "program": "dft", "known_error": "In our tests against measurements, in r²SCAN, electronic permittivities of main-group and closed-shell compounds were typically 4% too high (65 crystals), and static ones under 20 were 4% off (85, mostly measured at room temperature)."}, "notes": ["The indices and the reflectance, at normal incidence, hold well below the gap and above the vibrations, and the polarisability is by Clausius and Mossotti's relation. A single permittivity is a mean over directions, and the single index and the reflectance follow from the mean electronic permittivity. The principal indices are listed lowest first, and the birefringence is their spread.", "Tensors have x along a and y in the plane of a and b, and a Born tensor is that of the atom at its site's listed position, with a row for each direction of the field. An element's sites are numbered in the structure's order.", "The listed frequencies are harmonic, at Γ and transverse, with each degenerate set given once. Stability away from Γ wasn't calculated.", "The remaining notes are on the crystal's structure and ground state.", "The gap in r²SCAN is typically 20 to 30% too narrow, by our tests."], "structure": {"cell": {"a": 12.347, "b": 7.153, "c": 10.89, "beta": 111.61}, "sites": [["Sr", "4c", 0.25, 0.25, 0], ["Sr", "8f", 0.0868, 0.2404, 0.4991], ["Si", "4e", 0, 0.8315, 0.25], ["Si", "8f", 0.1239, 0.4579, 0.2462], ["O", "4e", 0, 0.3686, 0.25], ["O", "8f", 0.0472, 0.0655, 0.8893], ["O", "8f", 0.1067, 0.3105, 0.7482], ["O", "8f", 0.127, 0.4079, 0.1049], ["O", "8f", 0.2224, 0.4058, 0.3846]], "relaxed_in": "r²SCAN", "starting_structure": "a measured one from the Crystallography Open Database"}, "values": {"static_permittivity": 7.18, "electronic_permittivity": 2.63, "ionic_permittivity": 4.55, "refractive_index": 1.62, "principal_refractive_indices": [1.611, 1.611, 1.647], "birefringence": 0.036, "reflectance_below_the_gap": 0.056, "electronic_polarisability_Å3_per_formula_unit": 6.27, "static_permittivity_tensor": [[7.49, 0, 0.04], [0, 7.63, 0], [0.04, 0, 6.43]], "electronic_permittivity_tensor": [[2.6, 0, 0], [0, 2.6, 0], [0, 0, 2.71]], "born_charges_e": [{"site": "Sr1", "mean": 2.44, "tensor": [[2.58, -0.23, 0.13], [-0.23, 2.29, -0.07], [0.04, -0.01, 2.44]]}, {"site": "Sr2", "mean": 2.43, "tensor": [[2.35, -0.11, -0.03], [-0.11, 2.49, -0.03], [0, -0.01, 2.46]]}, {"site": "Si1", "mean": 2.91, "tensor": [[2.65, 0, 0], [0, 2.94, 0], [0, 0, 3.16]]}, {"site": "Si2", "mean": 2.92, "tensor": [[2.87, -0.13, -0.01], [-0.13, 2.72, 0], [-0.02, 0.01, 3.18]]}, {"site": "O1", "mean": -1.8, "tensor": [[-2.62, 0, 0.03], [0, -1.25, 0], [0.03, 0, -1.53]]}, {"site": "O2", "mean": -1.78, "tensor": [[-1.43, 0.01, -0.02], [0, -1.88, 0.48], [-0.02, 0.4, -2.02]]}, {"site": "O3", "mean": -1.8, "tensor": [[-1.59, -0.59, 0.01], [-0.59, -2.28, 0.01], [0.01, 0.01, -1.53]]}, {"site": "O4", "mean": -1.78, "tensor": [[-1.73, 0.19, 0.41], [0.19, -1.52, -0.24], [0.33, -0.2, -2.08]]}, {"site": "O5", "mean": -1.78, "tensor": [[-1.77, 0.2, -0.43], [0.19, -1.53, 0.25], [-0.35, 0.2, -2.04]]}], "infrared_active_frequencies_cm-1": [89, 92, 118, 124, 127, 128, 134, 140, 140, 164, 166, 167, 177, 178, 183, 193, 198, 219, 282, 289, 298, 322, 324, 336, 348, 350, 420, 423, 463, 480, 494, 539, 544, 565, 700, 700, 903, 914, 925, 967, 971, 977, 1048, 1056, 1064], "permittivity_that_each_adds": [0.0, 0.01, 0.24, 0.01, 0.14, 0.08, 0.22, 0.21, 0.1, 0.0, 0.05, 0.14, 0.59, 0.59, 0.22, 0.0, 0.09, 0.71, 0.04, 0.04, 0.01, 0.03, 0.0, 0.01, 0.0, 0.0, 0.19, 0.19, 0.0, 0.0, 0.0, 0.06, 0.0, 0.0, 0.08, 0.08, 0.0, 0.07, 0.07, 0.05, 0.04, 0.0, 0.16, 0.0, 0.01], "other_optical_frequencies_cm-1": [120, 126, 129, 130, 132, 137, 140, 166, 170, 172, 177, 184, 187, 200, 215, 285, 294, 300, 324, 327, 338, 361, 364, 423, 424, 463, 484, 493, 545, 554, 566, 698, 703, 903, 919, 921, 968, 971, 975, 1058, 1062, 1148], "highest_polar_longitudinal_frequency_cm-1": 1147}, "measured": ["Measured: refractive index 1.634 (at 656 nm, greatest principal value, immersion method).", "Measured: refractive index 1.637 (at 589 nm, greatest principal value, immersion method).", "Measured: static permittivity 7 (approximate value)."], "ground_state": {"method": "r²SCAN", "program": "dft", "energy_above_hull_meV_per_atom": 0, "magnetic_order": "none"}, "notes_on_the_results": {"notes": ["Of the 4.55 that the ions add to the mean permittivity, 0.71 comes from the vibration at 219 cm⁻¹ (kinetic energy 50% O, 37% Sr and 12% Si), 0.59 from that at 178 cm⁻¹ (56% Sr, 34% O and 10% Si) and 0.59 from that at 177 cm⁻¹ (57% Sr, 32% O and 11% Si). The lowest vibration that adds 0.1 or more is at 118 cm⁻¹ (78% Sr and 18% O), and adds 0.24. The polar vibrations' mean frequency, weighted by what each adds and taken over inverse squares, is 185 cm⁻¹.", "The lowest optical vibration's kinetic energy is 90% Sr, and the highest one's 52% O and 48% Si.", "The structure's symmetry forbids piezoelectricity."]}, "run_times": {"this_property": ["r²SCAN DFPT Γ-point phonons, permittivity and Born charges with their ground state (30 atoms, 24 k-points): 9.9 min on 16 vCPUs (AMD EPYC)."]}}